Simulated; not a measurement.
{"property": "capture of carriers at a defect's level", "host": "zinc-blende GaAs", "formula": "GaAs", "space_group": "F-43m", "defect": "B on a site of Ga next to a vacancy of As", "symbol": "B_Ga–v_As", "level": "(+1/0)", "series": ["Capture at the levels of B_Ga–v_As in zinc-blende GaAs", "Capture at the (+1/0) level of B_Ga in zinc-blende GaAs, alone and with a neighbouring defect", "Capture at the (+1/0) level of v_As in zinc-blende GaAs, alone and with a neighbouring defect"], "method": "Every value is calculated by DFT, and not measured, in our plane-wave PAW DFT code. Each is under its method's name: the screened hybrid HSE06; DD-r²SCAN, which is r²SCAN with a share of 1/ε∞ = 0.086 of unscreened exact exchange; the middle-range hybrid HISS; or plain r²SCAN, whose gap is too narrow. The cell has 216 sites, on r²SCAN's lattice, with one mean-value k-point and smooth cutoffs centred on 300 eV (HSE06 and HISS) and 360 eV (DD-r²SCAN and r²SCAN). The defect's runs and the band edges take large frozen cores for As. Each charge's start came from a search of many sites, shapes and spins in r²SCAN and HSE06, on an earlier build. HSE06 relaxed those starts. To find two states that a downhill path joins, one charge's structure is then given the other charge and relaxed. Each method relaxed both states at those spins, and followed each along the line through the minima, with closed shells kept unpolarised. Lower electronic states were searched for at both minima's structures, and not at the other points. The points take a looser SCF tolerance than the default, which moved a test's energy by under 0.2 meV. Where the carrier leaves its orbital on the defect, the difference of the two curves is extended as a straight line. Levels have Kumagai and Oba's correction (Phys. Rev. B 89, 195205), and count from that method's own band edges. The ions beyond the cell are added, as a second vibration that a point charge displaces, to the relaxation energies, Huang–Rhys factors, light, barriers and cross-sections. Cross-sections follow Alkauskas, Yan and Van de Walle (Phys. Rev. B 90, 075202), on each method's anharmonic curves. All take HSE06's electron–phonon coupling with the bands within 26 meV of the edge, uncorrected for the cell's charge, and a point charge's Sommerfeld factor at HSE06's harmonic mean mass. That analysis is by our own code. There is no spin–orbit coupling, dispersion term, vibrational entropy or narrowing of the gap by vibrations.", "lab_check": {"result": "This kind missed most of the marks that were set before it was compared with measurements. Only its levels passed. The figures are HSE06's, mostly for Si, Ge and GaN, and no gate oxide or silicon nitride was checked.", "levels": "Passed in HSE06 and DD-r²SCAN, and missed in the other two. 55 of 57 were found, and missed by 0.13 eV on average (10% of the gap), and by up to 0.67. DD-r²SCAN's missed by 0.13, HISS's by 0.18 and r²SCAN's by 0.28. Differences within a host missed by 0.14 eV, which is 90% of their mean size, though those over 0.2 eV had the right sign in 93% of pairs. The only three in oxides (Ga₂O₃ and ZnO) were all about 0.4 eV too shallow (34 to 71% of their depth). HSE06's gaps of GaN and AlN are 8% too narrow, and the other hybrids' 5 to 16% too wide. Oxides' gaps may be further off.", "relaxation_energies": "Missed. 20 were too large by 0.17 eV on average (53% of the measured mean), as an offset and not a factor, and the other hybrids' were larger still. In GaN about 0.07 eV of that comes from how the measured ones are defined. Changes within a host were good to 28%, and those over 0.1 eV had the right sign in 96% of pairs. Ten phonon energies were 37% too low, largely as they leave out the ions beyond the cell.", "light": "Missed. All 16 energies were too low, by 0.45 eV on average (17%; DD-r²SCAN's missed by 12% and HISS's by 11%) and by up to 1.3 in ZnO, though changes over 0.2 eV within a host all had the right sign. Ten widths in GaN were within 11% on average, but their order was unreliable.", "cross_sections": "Missed badly. 30 of 44 got a value. The 16 that release under three times their relaxation energy were off by a median factor of 10, and by up to 10⁵. The other 14 were off by a median factor of about 6,000, and by up to 10¹⁰ or more, nearly all too low, as were all 7 at attractive centres.", "barriers": "Missed. The cross-sections' own had a value for only 11, which missed by 0.02 eV on average, or as much as their size. Of the 16 classical barriers on the curves, 8 were under 0.1 eV, and the rest were 0.12 to 2.3 eV. So a high barrier or a small cross-section here doesn't show that the real capture is slow."}, "known_error": "A random sample, of 69 levels of 25 defects, was repeated in HSE06 in a cell about twice as large, at one k-point. In gaps over 2 eV the levels moved by 0.3% of the gap on average, the relaxation energies by 1.5% of their mean and the barriers by 5% of theirs. In narrower gaps those were 1.3%, 7% and 27%, the last mostly in a few cases. Cross-sections typically moved under twofold, but at worst by over 10⁵ (in Ge). By the later, fuller set of those repeats, about one in nine distances between the minima, and one in seven Huang–Rhys factors, moved by 10% or more. Searching 26 crossings in all coordinates changed their barriers by about 20% of their mean, and lowered 5 by over 0.1 eV. In a small cell, VASP's HSE06 repeated 172 sums of the two relaxation energies to 0.3% of their mean in the wider gaps, and to 0.5% in the narrower. In one more it ended in another electronic state, and was 55% higher. A barrier that rests on an extended curve is rough. Searching 61 defects again, with three times the random moves, found a lower state at 7 of their 183 stable charges (4%).", "definitions": "Q is the mass-weighted distance along the straight line from the higher charge's minimum (x = 0) to the lower's (x = 1). A charge's relaxation energy is its energy at the other's structure above its own minimum. Its phonon energy is from the cell's curvature along Q about that minimum, and its Huang–Rhys factor counts the phonons in its relaxation. A barrier on the curves is the least classical energy at which the two states meet, with the carrier at its band's edge. Tunnelling or a crossing off the line can make a real activation energy far lower, and a repulsive centre's field adds to it. Marcus's is (released − λ)²/4λ, for the mean relaxation energy λ, where the two are within twofold. A capture is inverted if it releases more than the final charge's relaxation energy. Light's energies are vertical ones, between the level and that band's edge. They're given where they lie in the gap and both charges keep the carrier on the defect, and don't show that it glows. A width is at half height, for a Gaussian. It takes one vibration along the line for all those in the cell, and so is narrower than they would give wherever soft and stiff ones both take part. A cross-section is for direct capture by many phonons alone, into one final structure, and is the coefficient over √(3kT/m), with the density-of-states mass. It leaves out capture through excited or hydrogen-like states, other vibrations, Auger capture and light, so a real one can be far larger. The carrier is taken to be in its band, though many oxides trap holes by themselves. A host's atom between the sites, with an empty site beside it, has sometimes just swung aside by about 1 Å, with its bonds whole. A small v is a vacancy.", "notes_with_values_in_HSE06_unless_they_name_another_method": ["Some of these results are doubtful; see the notes after them."], "band_gap_eV": {"HSE06": 1.35, "DD-r²SCAN": 1.35, "HISS": 1.72, "r²SCAN": 0.96}, "level_above_valence_band_eV": {"HSE06": 1.01, "DD-r²SCAN": 0.95, "HISS": 1.15, "r²SCAN": 0.77}, "distance_between_the_minima_u½Å": {"HSE06": 1.57, "DD-r²SCAN": 1.56, "HISS": 1.6, "r²SCAN": 1.51}, "longest_move_of_an_atom_Å": {"HSE06": 0.18, "DD-r²SCAN": 0.19, "HISS": 0.19, "r²SCAN": 0.17}, "part_of_each_relaxation_energy_from_ions_beyond_the_cell_eV": 0.01, "states": [{"charge": 1, "net_spin_μB": 0, "structure_in_HSE06": "One B lies 0.63 Å from a 4-fold site of Ga, with 3 As at 2.05 Å. A 4-fold site of As is empty, 3.09 Å from the B. Of the host's other atoms, these have drawn together: Ga–Ga from 4.01 to 2.90 Å.", "relaxation_energy_eV": {"HSE06": 0.19, "DD-r²SCAN": 0.19, "HISS": 0.22, "r²SCAN": 0.17}, "phonon_energy_meV": {"HSE06": 24, "DD-r²SCAN": 25, "HISS": 26, "r²SCAN": 24}, "Huang_Rhys_factor": {"HSE06": 7.6, "DD-r²SCAN": 7.7, "HISS": 8.4, "r²SCAN": 6.9}}, {"charge": 0, "net_spin_μB": 1, "structure_in_HSE06": "One B lies 0.45 Å from a 4-fold site of Ga, with 3 As at 2.06 to 2.07 Å. A 4-fold site of As is empty, 2.90 Å from the B. Of the host's other atoms, these have drawn together: Ga–Ga from 4.01 to 2.83 Å.", "relaxation_energy_eV": {"HSE06": 0.14, "DD-r²SCAN": 0.14, "HISS": 0.16, "r²SCAN": 0.13}, "phonon_energy_meV": {"HSE06": 22, "DD-r²SCAN": 22, "HISS": 23, "r²SCAN": 21}, "Huang_Rhys_factor": {"HSE06": 6.2, "DD-r²SCAN": 6.1, "HISS": 6.7, "r²SCAN": 5.7}}], "electron_capture": {"reaction": "B_Ga–v_As(+1) + e⁻ → B_Ga–v_As(0)", "centre": "attractive", "energy_released_eV": {"HSE06": 0.34, "DD-r²SCAN": 0.4, "HISS": 0.57, "r²SCAN": 0.19}, "barrier_on_the_curves_eV": {"HSE06": 0.17, "DD-r²SCAN": 0.34, "HISS": "not found, as the level stops moving", "r²SCAN": 0.01}, "Marcus's_barrier_eV": {"HSE06": 0.04, "DD-r²SCAN": 0.08, "HISS": 0.19, "r²SCAN": 0.0}, "emitted_light_eV": {"HSE06": 0.2, "DD-r²SCAN": 0.26, "HISS": 0.41, "r²SCAN": 0.07}, "its_width_at_0_K_eV": {"HSE06": 0.12, "DD-r²SCAN": 0.12, "HISS": 0.12}, "absorbed_light_that_frees_the_carrier_eV": {"HSE06": 0.53, "DD-r²SCAN": 0.59, "HISS": 0.79, "r²SCAN": 0.36}, "doubts_on_the_cross_section": "An attractive centre often captures much faster through its hydrogen-like states.", "direct_multiphonon_cross_section_at_300_K_cm²": {"HSE06": 2.7e-15, "DD-r²SCAN": 1.8e-16, "r²SCAN": 6.3e-14}, "its_range_among_the_hybrids_in_decades": 1.2, "in_HSE06": {"coupling_eV_per_u½Å": 0.038, "coupling_taken_at": "B_Ga–v_As(0)", "Sommerfeld_factor_at_300_K": 3.2, "coefficient_at_300_K_cm³_per_s": 1.3e-07, "cross_section_cm²": {"150 K": 1.6e-15, "450 K": 4.2e-15}, "its_activation_energy_near_300_K_eV": 0.03}}, "hole_capture": {"reaction": "B_Ga–v_As(0) + h⁺ → B_Ga–v_As(+1)", "centre": "neutral", "energy_released_eV": {"HSE06": 1.01, "DD-r²SCAN": 0.95, "HISS": 1.15, "r²SCAN": 0.77}, "barrier_rests_on_an_extended_curve_in": "HSE06, DD-r²SCAN, HISS and r²SCAN", "barrier_on_the_curves_eV": {"HSE06": 0.76, "DD-r²SCAN": 0.6, "HISS": 0.79, "r²SCAN": 0.44}, "Marcus's_barrier_eV": {"HSE06": 1.08, "DD-r²SCAN": 0.91, "HISS": 1.23, "r²SCAN": 0.65}, "emitted_light_eV": {"HSE06": 0.82, "DD-r²SCAN": 0.75, "HISS": 0.93, "r²SCAN": 0.6}, "its_width_at_0_K_eV": {"HSE06": 0.17, "DD-r²SCAN": 0.18, "HISS": 0.19, "r²SCAN": 0.16}, "absorbed_light_that_frees_the_carrier_eV": {"HSE06": 1.15, "DD-r²SCAN": 1.09, "HISS": 1.31, "r²SCAN": 0.89}, "doubts_on_the_cross_section": "In HSE06 the capture releases over three times its relaxation energy, where one vibration gives far too little, and other routes usually take over.", "direct_multiphonon_cross_section_at_300_K_cm²": {"HSE06": 1.5e-22, "DD-r²SCAN": 2.6e-21, "HISS": 4.4e-23, "r²SCAN": 1.4e-19}, "its_range_among_the_hybrids_in_decades": 1.8, "in_HSE06": {"coupling_eV_per_u½Å": 0.029, "coupling_taken_at": "B_Ga–v_As(0)", "Sommerfeld_factor_at_300_K": 1.0, "coefficient_at_300_K_cm³_per_s": 2.3e-15, "cross_section_cm²": {"150 K": "under 1e-24", "450 K": 8.7e-21}, "its_activation_energy_near_300_K_eV": 0.26}}, "agreement_between_methods": {"the_level_lies": {"in the gap's upper half": "HSE06, DD-r²SCAN, HISS and r²SCAN"}, "the_lower_barrier_on_the_curves_is": {"the electron's": "HSE06, DD-r²SCAN and r²SCAN"}, "the_electron's_capture_is": {"inverted": "HSE06, DD-r²SCAN, HISS and r²SCAN"}, "the_hole's_capture_is": {"inverted": "HSE06, DD-r²SCAN, HISS and r²SCAN"}, "range_of_λ_among_the_hybrids_as_percent_of_its_mean": 13}, "atoms_in_HSE06": {"orbital_that_takes_the_carrier": "By Löwdin's projections at x = 0.5 and one k-point, which can make like atoms differ, it has 50% on B1 (mostly p), and 7% on the half of the atoms that is furthest from the defect.", "bonds_and_near_distances_that_change_most_Å_from_+1_to_0": ["Ga2–B1 4.312 → 4.137", "Ga1–B1 4.311 → 4.137", "Ga3–B1 4.889 → 4.728", "Ga1–Ga2 2.899 → 2.834", "As1–Ga4 2.522 → 2.470", "Ga5–As2 2.522 → 2.470", "As3–Ga6 2.516 → 2.470", "As3–Ga8 2.522 → 2.494", "Ga7–As3 2.522 → 2.494"], "shortest_distances_between_a_vacancy's_neighbours_Å": ["Ga–Ga 2.90 → 2.83 (4.01 in the perfect crystal)", "Ga–Ga 4.07 → 4.07 (4.01 in the perfect crystal)", "Ga–Ga 4.07 → 4.07 (4.01 in the perfect crystal)", "Ga–B 4.31 → 4.14 (4.01 in the perfect crystal)", "Ga–B 4.31 → 4.14 (4.01 in the perfect crystal)", "Ga–B 4.89 → 4.73 (4.01 in the perfect crystal)"], "columns": "atom | place at x = 0, in Å from the defect's middle | move to x = 1, in Å | moments at x = 0 and 1, in μB | Bader charges likewise", "nearest_atoms": ["B1 | -0.89 -0.89 -0.89 | 0.11 0.10 0.11 | 0.00 0.46 | 0.17 0.13", "Ga1 | 1.94 2.27 -0.11 | -0.03 0.01 0.02 | 0.00 0.02 | 0.55 0.56", "Ga2 | -0.11 2.27 1.94 | 0.02 0.01 -0.03 | 0.00 0.02 | 0.55 0.56", "As1 | 0.68 -1.82 -1.83 | -0.02 0.00 0.00 | 0.00 0.05 | -0.62 -0.65", "As2 | -1.83 -1.82 0.68 | 0.00 0.00 -0.02 | 0.00 0.05 | -0.62 -0.65", "As3 | -1.82 0.68 -1.82 | 0.01 -0.01 0.01 | 0.00 0.05 | -0.62 -0.65", "Ga3 | 2.56 -0.73 2.56 | 0.00 -0.01 0.00 | 0.00 0.01 | 0.75 0.75", "Ga4 | -0.58 -3.37 -3.37 | 0.04 0.01 0.02 | 0.00 0.04 | 0.80 0.79", "Ga5 | -3.37 -3.37 -0.58 | 0.02 0.01 0.04 | 0.00 0.04 | 0.80 0.79", "Ga6 | -3.37 -0.57 -3.37 | 0.03 0.04 0.03 | 0.00 0.04 | 0.81 0.80", "Ga7 | -3.30 2.24 -0.50 | 0.03 -0.01 -0.02 | 0.00 0.01 | 0.81 0.81", "Ga8 | -0.50 2.24 -3.30 | -0.02 -0.01 0.03 | 0.00 0.01 | 0.81 0.81"]}, "curves_in_HSE06": {"columns": "x | Q in u½Å | the cell's energy in eV above its own minimum, of B_Ga–v_As(+1) | of B_Ga–v_As(0). Brackets mark a point that the curve leaves out, as one charge's electrons are changing their state there or before it, and a dash one that wasn't obtained.", "points": ["-3.93 | -6.15 | 2.585 | (2.624)", "-2.86 | -4.47 | 1.394 | (1.608)", "-1.86 | -2.91 | 0.596 | 0.897", "-0.89 | -1.39 | 0.138 | 0.412", "0.00 | 0.00 | 0.000 | 0.124", "0.25 | 0.39 | 0.011 | 0.072", "0.50 | 0.78 | 0.044 | 0.033", "0.75 | 1.17 | 0.099 | 0.008", "1.00 | 1.57 | 0.177 | 0.000", "2.03 | 3.18 | 0.726 | 0.160", "2.96 | 4.64 | 1.524 | 0.624", "3.87 | 6.06 | (2.535) | 1.409", "4.83 | 7.57 | (3.781) | 2.586"]}, "host_crystal": {"primitive_cell_Å": ["2.8340 -2.8341 0.0000", "-2.8340 0.0000 -2.8340", "2.8340 2.8341 0.0000"], "supercell_matrix": [[3, 6, 3], [3, 0, 3], [3, 0, -3]], "nearest_image_Å": 17, "means_over_directions_in_r²SCAN": {"optical_permittivity": 11.67, "static_permittivity": 13.6, "mean_longitudinal_optical_phonon_meV": 36}, "masses_of_one_band_and_valley_in_HSE06": {"electron": {"density_of_states": 0.061, "harmonic_mean": 0.061}, "hole": {"density_of_states": 0.58, "harmonic_mean": 0.13}}}, "notes_on_the_results": {"notes_with_values_in_HSE06_unless_they_name_another_method": ["This B_Ga–v_As(0) lies 0.09 eV above the lowest that was found at that charge, though at one k-point that may only reflect how it's turned. The level between the two charges' lowest states is at 0.92 eV from the valence band's edge.", "In HISS the level stops moving along the line before it reaches the conduction band. An excited state, which an extended curve may follow, or other motions could still take it there, so this doesn't show that electrons are captured slowly.", "In this host bonds that should be equal can come out slightly unequal. "]}, "run_times": ["HSE06 relaxation and search for lower electronic states in our DFT code, 3 runs (215 atoms): 30 to 32 s each on one H100.", "HSE06 in our DFT code: both charges' relaxations, the points of both curves, and the searches for lower electronic states (215 atoms): 230 s on one H100.", "HSE06 relaxation of the perfect supercell, and band edges in the primitive cell, in our DFT code (216 atoms): 13 s on one H200.", "HSE06 electron–phonon couplings with the band edges in our DFT code (215 atoms): 174 s on one H100.", "DD-r²SCAN in our DFT code: both charges' relaxations, the points of both curves, and the searches for lower electronic states (215 atoms): 335 s on one H100.", "DD-r²SCAN relaxation of the perfect supercell, and band edges in the primitive cell, in our DFT code (216 atoms): 17 s on one H100.", "HISS in our DFT code: both charges' relaxations, the points of both curves, and the searches for lower electronic states (215 atoms): 277 s on one H100.", "HISS relaxation of the perfect supercell, and band edges in the primitive cell, in our DFT code (216 atoms): 24 s on one H100.", "r²SCAN in our DFT code: both charges' relaxations, the points of both curves, and the searches for lower electronic states (215 atoms): 2,239 s on 32 vCPUs (AMD EPYC 9755).", "r²SCAN relaxation of the perfect supercell, and band edges in the primitive cell, in our DFT code (216 atoms): 34 s on 32 vCPUs (AMD EPYC)."]}